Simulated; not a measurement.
{"formula": "Fr3Fe2Cl8", "space_group": "C2/m", "property": "magnetic moments under pressure", "method": {"name": "r²SCAN+U+rVV10 (U = 2.5 eV on Fe), from cells of slightly less and more volume with the shape and atoms relaxed, at 0 K", "program": "dft", "known_error": "In our tests of r²SCAN on three strongly magnetic metals, the net moment's fall with pressure was within 12% of the measured one in two of them, but three times too small in YFe₂, and in 29 crystals whose d ln m/d ln V was 1 or more, another meta-GGA found no magnetic order in half, and typically differed by a factor of two in the rest."}, "notes": ["The values leave out spin–orbit coupling.", "The remaining notes are on the crystal's structure and ground state.", "Nearly all the compounds of Fr from which the hull is built are copies of like elements' compounds, so a missing competing phase is likelier than usual.", "r²SCAN+U+rVV10 can choose the wrong magnetic order, or give one to a crystal that really has none.", "With a U, an order of the d orbitals can distort a crystal far more than it really does."], "caution": "The crystal's structure or ground state is in some doubt; see the notes after the results.", "structure": {"cell": {"a": 12.608, "b": 7.226, "c": 10.323, "beta": 113.19}, "sites": [["Fr", "2a", 0, 0, 0], ["Fr", "4i", 0.2072, 0, 0.6218], ["Fe", "4i", 0.4092, 0, 0.2257], ["Cl", "4i", 0.2668, 0, 0.3066], ["Cl", "4i", 0.3302, 0, 0.9888], ["Cl", "8j", 0.0216, 0.2496, 0.3122]], "relaxed_in": "r²SCAN+U+rVV10 (U = 2.5 eV on Fe)", "starting_structure": "a guess, made by putting other elements into another crystal's structure, with its cell estimated from like compounds, by learned potentials and a fit to DFT's volumes"}, "values": {"log_moment_slope_with_log_volume": 0.0, "hydrostatic_bulk_modulus_GPa": 16.4}, "ground_state": {"method": "r²SCAN+U+rVV10", "program": "dft", "energy_above_hull_meV_per_atom": 47, "magnetic_order": "ferromagnetic", "kind_of_order_is_decided_in_this_method": false}, "notes_on_the_results": {"notes": ["With 2% less and more volume (steps of 0.02 in ln V), and the shape and atoms relaxed, in the same magnetic order, the pressure changes by +0.35 and −0.31 GPa, which is a bulk modulus of 16.4 GPa. Each 1% of volume changes a by 0.37%, b by 0.39% and c by 0.30%, and the angles too.", "The integral of the spin density's size, which is 0.70 μB per atom, changes by 0.00% when squeezed and by 0.00% when stretched, so d ln m/d ln V is 0.00. The net moment doesn't change.", "The remaining notes are on the crystal's structure and ground state.", "The crystal's relaxation began in space group R-3m with 13 atoms in the primitive cell, and didn't keep that symmetry.", "The magnetic order is undecided, since the lowest states are too close to rank with confidence.", "The crystal comes out as a metal with its U, which suits insulators: a U favours moments, and an order of charges or orbitals that would open a gap can be missed."]}, "run_times": {"this_property": ["r²SCAN+U+rVV10 relaxation in a fixed cell, 7 runs (13 atoms, 240 k-points, spin-polarised): from 1.9 min (2 steps) to 11 min (6 steps) on 16 vCPUs, summing to 38 min."]}}